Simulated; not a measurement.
{"formula": "CaMg2BiAs", "space_group": "P3m1", "property": "electric field gradients and quadrupole couplings", "method": {"name": "r²SCAN+rVV10", "program": "dft", "known_error": "In our tests on 74 crystals, 83 quadrupole couplings of various elements lay typically 10% from the measured ones, and within 25% four times in five, though small ones can be far off."}, "notes": ["The gradients are for atoms at rest. Vzz is the tensor's principal value of largest size. A coupling is the size of eQVzz/h, for the isotope's tabulated quadrupole moment Q (Stone, IAEA, INDC(NDS)-0833, 2021, and for Bi arXiv:2503.19488). A site's number counts its element's sites in the structure's order. The gradients are calculated with harder PAW data than usual, which can change the gradients at elements other than Bi by about a tenth.", "Spin–orbit coupling is left out, which can move the gradients at and beside Bi. In our tests it moved some heavy elements' by next to nothing, and Bi's in Bi₂Se₃ by over half.", "The remaining notes are on the crystal's structure and ground state.", "The ground state's two gaps alone don't show whether spin–orbit coupling has inverted the bands.", "Without spin–orbit coupling, the gap in r²SCAN+rVV10 of a compound of Pb, Bi or Po can be far wider than the real one, as it is in PbTe and Bi₂Te₃.", "With spin–orbit coupling a gap in r²SCAN+rVV10 is usually too narrow, unless the bands are inverted, so it needn't be nearer the real one than the gap without."], "values": {"sites": {"Ca": {"Vzz_1e21_V_per_m2": 0.013, "asymmetry": 0.0, "isotope": "43Ca", "quadrupole_coupling_size_MHz": 0.013, "highest_NQR_line_MHz": 0.003}, "Mg1": {"Vzz_1e21_V_per_m2": 0.31, "asymmetry": 0.0, "isotope": "25Mg", "quadrupole_coupling_size_MHz": 1.49, "highest_NQR_line_MHz": 0.448}, "Mg2": {"Vzz_1e21_V_per_m2": -0.27, "asymmetry": 0.0, "isotope": "25Mg", "quadrupole_coupling_size_MHz": 1.28, "highest_NQR_line_MHz": 0.384}, "Bi": {"Vzz_1e21_V_per_m2": 18.3, "asymmetry": 0.0, "Vzz_axis": "along c (towards a neighbouring Mg)", "isotope": "209Bi", "quadrupole_coupling_size_MHz": 187, "highest_NQR_line_MHz": 31.1}, "As": {"Vzz_1e21_V_per_m2": -2.77, "asymmetry": 0.0, "isotope": "75As", "quadrupole_coupling_size_MHz": 20.9, "highest_NQR_line_MHz": 10.4}}}, "structure": {"cell": {"a": 4.535, "c": 7.38}, "sites": [["Ca", "1a", 0, 0, 0], ["Mg", "1b", "1/3", "2/3", 0.3395], ["Mg", "1c", "2/3", "1/3", 0.5992], ["Bi", "1b", "1/3", "2/3", 0.7441], ["As", "1c", "2/3", "1/3", 0.2346]], "relaxed_in": "r²SCAN+rVV10", "starting_structure": "a calculated one from the Open Quantum Materials Database"}, "ground_state": {"method": "r²SCAN+rVV10", "program": "dft", "energy_above_hull_meV_per_atom": 38, "magnetic_order": "none"}, "notes_on_the_results": {"notes": ["By Löwdin's projections, Bi's p orbital along the axis of Vzz holds 1.56 electrons, and the two across it 1.60 each on average. These counts move charge from anions to cations, so they compare only between sites with like neighbours, and to about 0.03 electron. In our tests an imbalance of under 0.2 electron followed the gradient poorly."]}, "run_times": {"this_property": ["r²SCAN+rVV10 single point with electric field gradients (5 atoms, 320 k-points, 800 eV cutoff): 22 s on 4 vCPUs (AMD EPYC).", "r²SCAN+rVV10 single point (5 atoms, 320 k-points): 14 s on 4 vCPUs (AMD EPYC).", "Together these used 2.4 vCPU-minutes."]}}